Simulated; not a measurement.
{"formula": "PbEr2S4", "space_group": "Pnma", "property": "band gap under pressure", "method": {"name": "r²SCAN, from cells of slightly less and more volume with the shape and atoms relaxed, at 0 K", "program": "our DFT code", "known_error": "In our tests of r²SCAN on nine mostly stiff crystals without moments, the gap's dE/d ln V was on average 1.0 eV from the measured one and its dE/dP 7 meV per GPa, though a soft crystal's error per GPa can be many times that; none of those tests used our PAW files with 4f in the core."}, "notes": ["With 4f held in the core, the band edges are those of the other electrons, and the real crystal may have a 4f level between them.", "The slopes leave out spin–orbit coupling, which can change them.", "The remaining notes are on the crystal's structure and ground state.", "Er is calculated as trivalent, with its 4f electrons held in the core, so their moment and levels are left out. Its PAW file is pslibrary's, regenerated with an added f projector that was set by agreement with VASP.", "The gap in r²SCAN is usually too narrow, but the 4f levels that are left out, above all Pr's and Tb's, can really lie inside a wide gap, and make the real one narrower still.", "With spin–orbit coupling a gap in r²SCAN is usually too narrow, so it needn't be nearer the real one than the gap without."], "caution": "Some of these results are doubtful; see the notes after them.", "structure": {"cell": {"a": 11.982, "b": 3.939, "c": 14.298}, "sites": [["Pb", "4c", 0.2251, 0.25, 0.163], ["Er", "4c", 0.0607, 0.25, 0.3907], ["Er", "4c", 0.0835, 0.25, 0.8994], ["S", "4c", 0.0878, 0.25, 0.5766], ["S", "4c", 0.2942, 0.25, 0.8306], ["S", "4c", 0.3734, 0.25, 0.527], ["S", "4c", 0.4827, 0.25, 0.2876]], "relaxed_in": "r²SCAN", "starting_structure": "a calculated one from the Materials Project"}, "values": {"gap_slope_with_pressure_meV_per_GPa": -12.2, "gap_slope_with_log_volume_eV": 0.73, "least_direct_gap_slope_with_log_volume_eV": 2.0, "hydrostatic_bulk_modulus_GPa": 59.7}, "ground_state": {"method": "r²SCAN", "program": "Our DFT code, and our DFT code for spin–orbit coupling", "energy_above_hull_meV_per_atom": 0, "band_gap_eV": 2.68, "band_gap_with_spin_orbit_eV": 2.24, "magnetic_order_without_4f_moments": "none"}, "notes_on_the_results": {"notes": ["With 2% less and more volume (steps of 0.02 in ln V), and the shape and atoms relaxed, the pressure changes by +1.26 and −1.13 GPa, which is a bulk modulus of 59.7 GPa. Each 1% of volume changes a by 0.42%, b by 0.27% and c by 0.31%.", "The r²SCAN gap changes by −15 meV when squeezed and by +15 meV when stretched, so dE/d ln V is 0.73 eV and dE/dP is −12.2 meV per GPa.", "The least direct gap changes by −43 meV when squeezed and by +37 meV when stretched, so its dE/d ln V is 2.00 eV and its dE/dP is −33.5 meV per GPa.", "A slope of under 1 eV in the volume is within the method's error, so even its sign is unsure.", "The remaining notes are on the crystal's structure and ground state.", "The earlier builds can't add it with PAW files that hold 4f electrons in the core. The two runs' gaps are 2.22 eV with the coupling and 2.66 eV without it, and the gap that is given adds that change to the ground state's own."]}, "run_times": {"this_property": ["Our DFT code, r²SCAN relaxation in a fixed cell, 6 runs (28 atoms, 56 k-points): from 17 s (3 steps) to 64 s (5 steps) on 16 vCPUs, summing to 4.4 min.", "Our DFT code, r²SCAN single point with band energies, 3 runs (28 atoms): from 7 s (12 k-points, bands at 16 k-points) to 18 s (20 k-points, bands at 16 k-points) on 16 vCPUs, summing to 34 s.", "Together these used 80 vCPU-minutes."]}}